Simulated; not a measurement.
{"subject": "Diffusion of one P adatom on Cu(100)", "series": ["Adatoms on Cu(100), in which the adatom changes", "P adatoms on metals' fcc (100) faces, in which the substrate's metal changes"], "substrate": "The cell has Cu₈₀ and one adatom, in 10.07 × 10.07 Å at 90°, and is 22.6 Å high. It was cut from the fcc crystal (a = 3.561 Å in r²SCAN+rVV10), with close-packed rows along x, and its lowest 32 atoms are held. The clean slab was relaxed in each semilocal method, also from one random shake, which found nothing lower by over 0.02 eV. No other reconstruction was tried, whatever the real face does.", "method": {"r²SCAN+rVV10": "Plane-wave PAW in the DFT code, with a cutoff of 450 eV (the middle of a smooth one), 3 × 3 k-points centred on Γ, Gaussian smearing of 0.15 eV extrapolated to zero, and a dipole correction. Sites and saddles were run without spin, unless a test of each found a lower magnetic state. Each site and saddle is converged to 0.03 eV/Å on DFT's own forces, and each saddle's DFT curvature along its path is negative or nearly zero, unless a doubt says otherwise. Forces had an SCF tolerance of 1e-6 eV an atom, which is looser than the default. Each energy had the default, and the program's search for lower electronic states.", "PBEsol": "Converged in the same way at its own lattice constant (+0.1%), with a cutoff of 420 eV. Its points began at r²SCAN+rVV10's, and it had no search of its own for other sites or paths.", "RPBE": "Converged in the same way at its own lattice constant (+3.2%), with a cutoff of 420 eV. Its points began at r²SCAN+rVV10's, and it had no search of its own for other sites or paths.", "search": "The learned potential PET-MAD-S v1.6.0 and then PET-OMAD-S v1.0.0, corrected to this case's 7 r²SCAN+rVV10 points, proposed the structures. From 5 unlike places it found 1 site and traced 1 path between sites. Exchange with the surface's atoms isn't covered. Every energy here is DFT's, but which sites a saddle joins, and the stability of each point in other directions, rest on that corrected potential.", "left_out": "The energies have no zero-point or thermal part, and no spin–orbit coupling. The cell is neutral, and the surface has no defects but those named."}, "known_errors": ["Against 87 measured barriers on flat faces, mostly of metals, r²SCAN+rVV10's median error is 26% (0.08 eV), more often too high than too low, which misses our mark of 20%. Between cases that share an adatom or a substrate and differ by over 0.1 eV, it has the right order in 169 of 186 pairs, with a mean error of 47% of the mean difference. The measurements have errors too, and those of different laboratories sometimes differ severalfold. On the 67 that all three have, the median errors are 25% in r²SCAN+rVV10, 26% in PBEsol and 19% in RPBE.", "Against 26 measured adsorption energies of metal atoms, nearly all on metals, r²SCAN+rVV10's median error is 26% (0.53 eV; always guessing the measured median gives 15%), and it binds too strongly in 21. That misses our mark of 10%.", "A harder search from other starts, begun on another potential, was made for 24 random cases of this sort. It changed none of 31 barriers by over 0.03 eV, and 2 more had a value in only one of the searches. Rearranged structures are only met by chance, and it met one over 0.1 eV below the usual search's lowest in 1 of those cases. In one its lowest site was 1.6 eV (20%) higher.", "In 15 random cases on flat metals, two more layers with a finer k-mesh and more vacuum changed barriers by a mean of 0.01 eV (2% of their mean size) and at most 0.03 eV, and adsorption energies by a mean of 0.04 eV (1% or less of their mean size) and at most 0.14 eV. In 1 case the larger cell gave no barrier. In one more the two cells' lowest sites were unlike structures, 2.8 eV apart.", "In 11 random cases on flat metals, a wider cell changed barriers by a mean of 0.01 eV (3% of their mean size) and at most 0.07 eV, and adsorption energies by a mean of 0.04 eV (1% of their mean size) and at most 0.11 eV. In one more the two cells' lowest sites were unlike structures, 1.1 eV apart."], "meanings": "An adsorption energy is from the clean slab and the free atom, and is negative where the atom binds. A barrier for hopping is the highest saddle on the lowest route that was found from the adatom's lowest site to a copy of it, less that site's energy. A structure counts as rearranged, and not as a site, if an atom of the slab has left its place, or if the adatom lies over 2 Å below where it would touch the slab from above (by covalent radii).", "energies_eV": {"barrier for hopping, in the easiest direction": {"r²SCAN+rVV10": 1.167, "PBEsol": 1.178, "RPBE": 1.069}, "adsorption energy": {"r²SCAN+rVV10": -4.741, "PBEsol": -5.029, "RPBE": -4.046}}, "agreement_between_methods": ["The barrier for hopping spans 0.109 eV among these 3 methods, or 10% of their mean size.", "The adsorption energy spans 0.983 eV among these 3 methods, or 21% of their mean size.", "They agree on the sign of each energy that more than one of them gives."], "rates_per_second": {"about": "At 25, 100, 250 and 400 °C, for crossing one copy of that saddle from the site that its barrier counts from, by transition-state theory with no tunnelling or recrossing. Every method takes r²SCAN+rVV10's prefactors, which treat the adatom alone, on a held slab, as a quantum harmonic oscillator. The prefactors haven't been checked against measurements, and an error of 0.1 eV in a barrier changes a rate 49-fold at 25 °C and 5.6-fold at 400 °C.", "hopping, in the easiest direction": {"prefactor": "6.7e12, 6.7e12, 6.6e12, 6.6e12 (from vibrations of 8.0, 8.1 and 8.2 THz at the site, and 8.1 and 10.1 THz across the saddle)", "r²SCAN+rVV10": "1.3e-7, 1.2e-3, 3.8e1, 1.2e4", "PBEsol": "8.2e-8, 8.2e-4, 3.0e1, 9.9e3", "RPBE": "5.7e-6, 2.4e-2, 3.3e2, 6.5e4", "fastest_over_slowest": "70, 30, 11, 6.5"}}, "routes_in_r²SCAN+rVV10": {"barrier for hopping, in the easiest direction": "Routes of this height span the whole plane. On the corrected potential one of them has 1 move, of 2.5 Å, and advances by (0.0, -2.5) Å."}, "sites_and_saddles_in_r²SCAN+rVV10": {"lowest site": {"place": "a fourfold hollow", "nearest_neighbours_A": "4 Cu at 2.23", "height_over_the_clean_slab's_outermost_atom_A": 1.31, "most_displaced_atom_of_the_slab": "Cu, by 0.11 Å", "adatom's_Bader_charge_e": -0.43, "adatom's_Hirshfeld_moment_muB": 0.0, "change_in_the_work_function_eV": 0.21, "atoms_around_the_adatom_A": "P 0.00 0.00 0.00; Cu 1.31 1.31 -1.23; Cu 1.31 -1.31 -1.23; Cu -1.31 -1.31 -1.23; Cu -1.31 1.31 -1.23; Cu 0.00 0.00 -3.02; Cu 0.00 2.51 -3.03; Cu 2.51 0.00 -3.03; Cu -2.51 0.00 -3.03; Cu 0.00 -2.51 -3.03"}, "saddle of the hop": {"energy_over_the_lowest_site_eV": 1.167, "place": "a bridge", "nearest_neighbours_A": "2 Cu at 2.13", "height_over_the_clean_slab's_outermost_atom_A": 1.59, "most_displaced_atom_of_the_slab": "Cu, by 0.14 Å", "adatom's_Bader_charge_e": -0.31, "adatom's_Hirshfeld_moment_muB": 0.0, "change_in_the_work_function_eV": 0.25, "adatom's_rough_share_of_the_motion_along_the_path": 0.91, "atoms_around_the_adatom_A": "P 0.00 0.00 0.00; Cu 1.40 0.00 -1.60; Cu -1.40 0.00 -1.60; Cu -1.26 2.49 -1.54; Cu 1.26 2.49 -1.54; Cu 1.26 -2.49 -1.54; Cu -1.26 -2.49 -1.54; Cu 0.00 -1.25 -3.32; Cu 0.00 1.25 -3.32; Cu 3.82 0.00 -1.63; Cu -3.82 0.00 -1.63"}}, "clean_surface": {"work_function_eV": {"r²SCAN+rVV10": 4.6, "PBEsol": 4.63, "RPBE": 4.31}, "top_layer's_d_band_centre_from_the_Fermi_level_eV": {"r²SCAN+rVV10": {"Cu": -2.51}}}, "free_atom": {"moment_muB": {"r²SCAN+rVV10": 3.0, "PBEsol": 3.0, "RPBE": 3.0}}, "run_times": ["r²SCAN+rVV10 relaxation of a bulk metal in the DFT code (1 atoms): 8 s on 8 vCPUs (AMD EPYC).", "r²SCAN+rVV10 relaxation of a clean slab (80 atoms): 375 s on 16 vCPUs (AMD EPYC).", "search for sites and paths on the learned potential PET-MAD-S v1.6.0 (81 atoms): 67 s on 8 vCPUs (AMD EPYC).", "r²SCAN+rVV10 single points that steer the search in the DFT code (81 atoms): 243 s on 16 vCPUs (AMD EPYC).", "search for sites and paths on the learned potential PET-OMAD-S v1.0.0, corrected to the DFT points so far, 2 runs (81 atoms): 167 to 187 s each on 8 vCPUs (AMD EPYC).", "r²SCAN+rVV10 points that settle a minimum, and its search for lower states, in the DFT code (81 atoms): 1,282 s on 16 vCPUs (Intel Xeon).", "r²SCAN+rVV10 points that settle a saddle, and its search for lower states, in the DFT code (81 atoms): 1,325 s on 16 vCPUs (AMD EPYC 9755).", "r²SCAN+rVV10 single point of a clean slab, with the search for lower states, in the DFT code (80 atoms): 395 s on 16 vCPUs (AMD EPYC).", "r²SCAN+rVV10 states of a free atom in the DFT code (1 atoms): 36 s on 8 vCPUs (AMD EPYC).", "r²SCAN+rVV10 single points for the adatom's vibrations in the DFT code, 2 runs (81 atoms): 291 to 403 s each on 16 vCPUs (Intel Xeon 6975P-C, Intel Xeon Platinum 8488C).", "PBEsol relaxation of a bulk metal in the DFT code (1 atoms): 7 s on 8 vCPUs (AMD EPYC).", "PBEsol relaxation of a clean slab, 2 runs (80 atoms): 21 to 191 s each on 16 vCPUs (AMD EPYC).", "PBEsol single point of a clean slab, with the search for lower states, in the DFT code (80 atoms): 195 s on 16 vCPUs (AMD EPYC).", "PBEsol states of a free atom in the DFT code (1 atoms): 12 s on 8 vCPUs (AMD EPYC).", "PBEsol points that settle a minimum, and its search for lower states, in the DFT code (81 atoms): 620 s on 16 vCPUs (Intel Xeon).", "PBEsol points that settle a saddle, and its search for lower states, in the DFT code (81 atoms): 656 s on 16 vCPUs (Intel Xeon).", "RPBE relaxation of a bulk metal in the DFT code (1 atoms): 6 s on 8 vCPUs (AMD EPYC).", "RPBE relaxation of a clean slab, 2 runs (80 atoms): 19 to 221 s each on 16 vCPUs (AMD EPYC).", "RPBE single point of a clean slab, with the search for lower states, in the DFT code (80 atoms): 235 s on 16 vCPUs (AMD EPYC).", "RPBE states of a free atom in the DFT code (1 atoms): 13 s on 8 vCPUs (AMD EPYC).", "RPBE points that settle a minimum, and its search for lower states, in the DFT code (81 atoms): 385 s on 16 vCPUs (AMD EPYC).", "RPBE points that settle a saddle, and its search for lower states, in the DFT code (81 atoms): 430 s on 16 vCPUs (Intel Xeon)."]}